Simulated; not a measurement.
{"formula": "Mn11Pd21", "space_group": "P4/mmm", "property": "dilute substitutional solute", "of": {"solute": "Te"}, "method": {"name": "r²SCAN supercell, relaxed in a fixed cell and corrected for its strain", "program": "dft", "known_error": "In pure non-magnetic metals, plain r²SCAN missed 22 measured heats of solution by 0.13 eV on average and up to 0.5, 32 changes of volume by 0.6 Å³ and up to 3.8, with transition metals' the worst, and 18 bindings with a vacancy by 0.07 eV and up to 0.2, and all three heats at saturation were 0.3 to 0.7 eV too high; no compound was checked; no magnet was checked in this functional."}, "notes": ["An element's sites are numbered in the order in which the structure lists them.", "The remaining notes are on the crystal's structure and ground state.", "r²SCAN can give a metal moments that are too large, or that the real one lacks, and can choose the wrong order.", "r²SCAN's large moments on Mn made several metals' volumes over 5% too large in our tests."], "values": {"replaces": "Pd", "site": ["Pd", "1d", 0.5, 0.5, 0.5], "heat_of_solution_from_its_element_eV": -1.0, "chemical_potential_of_the_replaced_atom_for_that_heat_from_its_element_eV": -0.24, "heat_of_solution_at_saturation_eV": -0.37, "change_of_volume_Å3_per_solute_atom": 7.0}, "structure": {"cell": {"a": 7.974, "c": 7.47}, "sites": [["Mn", "1a", 0, 0, 0], ["Mn", "2e", 0, 0.5, 0.5], ["Mn", "4j", 0.2572, 0.2572, 0], ["Mn", "4k", 0.2473, 0.2473, 0.5], ["Pd", "1b", 0, 0, 0.5], ["Pd", "1c", 0.5, 0.5, 0], ["Pd", "1d", 0.5, 0.5, 0.5], ["Pd", "2f", 0, 0.5, 0], ["Pd", "8s", 0.249, 0, 0.247], ["Pd", "8t", 0.2469, 0.5, 0.258]], "relaxed_in": "r²SCAN", "starting_structure": "a calculated one from the Materials Project"}, "ground_state": {"method": "r²SCAN", "program": "dft", "energy_above_hull_meV_per_atom": 22, "magnetic_order": "ferrimagnetic"}, "notes_on_the_results": {"notes": ["One atom of Te took the place of one of Pd or Mn in a ferrimagnetic supercell of 64 atoms that repeats every 10.9 Å, and the atoms were relaxed in the fixed cell. Each of ten unlike sites was calculated.", "Its heat of solution on Pd3 is −1.00 eV, counted from trigonal Te (space group P3_121), so dissolving it gives off heat. By these energies the host lies above a mixture of other phases, and so can't grow in equilibrium. The conditions that those would set stand in for its growth, with a chemical potential, counted from the element at 0 K, of −0.24 eV for Pd. The heat would be −0.75 eV on Pd4, −0.69 eV on Mn2, −0.67 eV on Mn1, −0.59 eV on Pd2, −0.49 eV on Pd1, −0.29 eV on Mn3, −0.24 eV on Pd6, −0.16 eV on Mn4 and 0.01 eV on Pd5. At saturation the heat on Pd3 is −0.37 eV, with chemical potentials, counted from the elements at 0 K, of −0.63 eV for Te and −0.24 eV for Pd, in equilibrium with solid MnPd₂ from the Materials Project, solid Mn₇Pd₉ from the Materials Project and solid Pd₃Te₂ from OQMD. That heat depends on how stable solid Pd₃Te₂ really is, for which only a predicted structure was used. With little or no cost even then, it may dissolve far beyond the dilute limit, or form a compound that isn't listed. The host lies 22 meV per atom above its competing phases of other formulas, and is taken as level with them for the chemical potentials, which is a convention: setting them by the host and some of those phases could move a heat by many times that much.", "With the Te on Pd3, relaxing moves the nearest atoms: 8 Pd by 0.02 Å inwards; 4 Mn by 0.17 Å outwards. The Te stays on the site, and as nearest neighbours has 8 Pd at 2.69 Å and 4 Mn at 3.02 Å. By the cell's stress and the host's bulk modulus, each atom of Te would swell the crystal by 7.0 Å³, or 47% of a mean atom's volume. For the fixed cell's strain, 0.02 eV has been taken off its energy there. The Te has next to no moment. It changes the crystal's net moment by +0.48 μB.", "On Pd4 the Te would change the volume by +7.3 Å³, and has 8 Pd at 2.71 to 2.74 Å and 4 Mn at 3.00 Å. On Mn2 it would change the volume by +7.4 Å³, and has 8 Pd at 2.71 to 2.80 Å and 4 Mn at 2.92 Å. On Mn1 it would change the volume by +7.6 Å³, and has 8 Pd at 2.75 Å and 4 Mn at 2.99 Å. On Pd2 it would change the volume by +7.3 Å³, and has 8 Pd at 2.77 Å and 4 Mn at 2.93 Å.", "No site between the atoms was calculated. Each cell was relaxed again after the Te had been pushed 0.3 Å off its place, so that no symmetry could hold it. That gained no more than 0.02 eV. A lower form may still have been missed. Zero-point motion and the entropy of vibrations are left out."]}, "run_times": {"this_property": ["Choice of a supercell: 2 s on 16 vCPUs (AMD EPYC).", "r²SCAN single point (32 atoms, 288 k-points, spin-polarised): 4.6 min on 4 vCPUs (Intel Xeon 6975P-C).", "r²SCAN single point, 12 runs (spin-polarised): from 85 s (32 atoms, 288 k-points) to 18 min (64 atoms, 144 k-points) on 16 vCPUs, summing to 84 min.", "r²SCAN relaxation in a fixed cell, 30 runs (64 atoms, 16 k-points, spin-polarised): from 24 s (4 steps) to 7.4 min (5 steps) on 16 vCPUs, summing to 87 min.", "Together these used 46 vCPU-hours.", "Its runs, timed or not, include those on the perfect crystal, but not any shared ones behind its elements' energies and its competing phases."]}}